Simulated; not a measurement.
{"step": "Al(C2H5)2* → Al(C2H5)* + C2H5*", "face": "γ-TiAl(110)", "about": "Part of a network of reactions for the thermal atomic layer deposition of TiAl on itself. The slab was cut from the crystal at rev-vdW-DF2's lattice (a = 2.808, c = 4.064 Å), and is 8.4 Å thick, with its lowest 57% of atoms held and Al outermost. Its indices are those of the usual four-atom cell, whose a is √2 times that one. In rev-vdW-DF2 it had the lowest surface energy, by only 1 to 3%, of 8 endings of 5 low-index faces that aren't polar, each in its smallest cell, at chemical potentials midway between those of the film's equilibria with its two neighbouring solids. In rev-vdW-DF2's tests of this slab with Cl, CO and an adatom, a finer k-mesh than the energies' moved an energy of adsorption by up to 0.02 eV (1.3%), a wider cell (where the site was the same) by 0.02 eV (1.4%), and more held layers by 0.09 eV (6.0%), where the percentages are of those energies' mean size. The film is taken to be this form of the crystal, though it may grow in another, or be amorphous. The clean slab has no moment in rev-vdW-DF2, but r²SCAN+rVV10 has a magnetic state that is 5 meV an atom lower, which isn't used.", "method": "Plane-wave PAW DFT in our DFT code. rev-vdW-DF2 made the structures and vibrations, from starts that learned potentials proposed, and r²SCAN+rVV10, optB88-vdW and RPBE are single points on those structures. optB88-vdW is close kin to rev-vdW-DF2, so their agreement shows little, and RPBE has no dispersion, so it binds large fragments too weakly. A star marks what is adsorbed. Each fragment is alone in its cell on a clean face, where a film that grows is crowded and rough. Energies are electronic, with no zero-point energy unless they say so. The slab is Al48Ti36, with its lowest 48 atoms held, in a cell of 1.37 nm² by 27.5 Å, with a dipole correction. Its k-mesh is 2×2 shifted for structures and 3×3 for energies, which are extrapolated from a Gaussian smearing of 0.2 eV. Each energy had a search for lower electronic states. rev-vdW-DF2's also tested for a magnet, and the other methods have spin only where it found one. Wavenumbers are with the slab held still, so by the reduced mass the stretch of a bond to one of its atoms is too low, by up to about half where that atom is much the lighter. Reactants and products are each at their lowest found, and apart, from runs that aren't among those timed here. Atoms count as bonded within 1.22 times the sum of their covalent radii plus 0.1 Å, and hollows of different stacking aren't told apart.", "search": "The learned potential PET-MAD began 18 scans and 40 guesses with the bonds half made, and refined the lowest, which it also tried at 24 other places. Another learned potential climbed from 32 copies of the lowest tops. DFT tried 4 of the lowest paths, and a lower one may exist. Moves between sites and conformers are taken to be faster than the step. One calculator jumped between all these structures, which is the likely cause of any warning on its trajectory's energy.", "known_errors": ["Against 15 barriers of small molecules on Ru, Rh, Ir and NiAl, derived from measurements (three are those of functionals that match molecular beams, one of them RPBE), the mean absolute error was 0.41 eV (46% of the mean size) in rev-vdW-DF2, 0.50 (55%) in r²SCAN+rVV10, 0.35 (39%) in optB88-vdW and 0.16 (18%) in RPBE. On average rev-vdW-DF2 put the 7 from the gas 0.56 eV (77%) too low, the 5 splittings on the surface 0.29 eV (31%) too low and the 3 recombinations 0.28 eV (22%) too high. In rev-vdW-DF2, 29 differences between them of over 0.2 eV (0.87 on average) were 58% off, and 86% had the right sign. So rev-vdW-DF2 missed our pass mark (0.2 eV and 25%, with differences under 50% off and 85% right in sign). RPBE met it. Trends between faces are barely tested. No measured case had a halogen, a precursor or a large ligand, or was on Mo or a silicide.", "In all 26 whole reactions that were checked against tabulated enthalpies (of metal halides, carbonyls and RuO₄), all four methods put the way from the gaseous precursor to the film too far uphill, by a mean 1.6 to 1.9 eV a molecule (47% to 57% of the mean size). Their spread doesn't show this error, and how it's shared among the steps is unknown.", "A random 162 steps were searched again on PET-MAD alone, about three times as hard and from another seed. In rev-vdW-DF2 its top was over 0.1 eV lower (about 14% of a typical barrier) in 24, and that much higher in 11. Only 10 of the lower ones were converged saddles that lead to the products, and those were at most 0.5 eV lower.", "As a test of the program alone, VASP made r²SCAN+rVV10 single points on the same structures for 1099 steps of smaller fragments without spin. Its barriers differed from our DFT code's by a mean 0.004 eV (0.6% of their mean size), and by at most 0.03."], "outcome": "On the lowest proposed path DFT found no saddle, and its start relaxed straight to the products. The top is no stationary point: DFT relaxed it with its reacting coordinates held where PET-MAD's path was highest, and with springs on any other bond within the adsorbate that was about to part.", "rates": {"about": "By transition-state theory, at kT/h over the highest in free energy of the top and the two sides, with no tunnelling, diffusion or count of equivalent paths. Where two fragments meet, a constant is per site, and is to be multiplied by both coverages. The adsorbate's atoms vibrate harmonically on a rigid slab, with imaginary modes and those under 50 cm⁻¹ raised to that, which understates the entropy of what is loosely bound.", "°C": [200, 300, 400], "backward": {"rev-vdW-DF2_zero_point_change_to_the_top_eV": 0.0, "rev-vdW-DF2_prefactor_over_the_top_at_300_°C_per_s": "2.8e+11", "log10_rate_constant_per_s": {"rev-vdW-DF2": [11.1, 11.1, 11.2], "r²SCAN+rVV10": [11.5, 11.5, 11.5], "optB88-vdW": [10.8, 10.9, 11.0], "RPBE": [8.9, 9.3, 9.6], "range": [2.6, 2.2, 1.9], "range_without_RPBE": [0.7, 0.6, 0.5]}}}, "in_rev-vdW-DF2": {"apart": {"Al(C2H5)*": "Al to 4 Al and 1 Ti", "C2H5*": "C to 1 Al"}, "along_the_path": {"top": {"eV_against_the_top_on_the_structures_mesh": 0.0, "parting_Al1–C9_Å": 2.62, "bonded": "Al to 4 Al and 1 Ti; C to 1 Al"}, "after": {"eV_against_the_top_on_the_structures_mesh": -0.08, "parting_Al1–C9_Å": 3.31, "bonded": "Al to 4 Al and 1 Ti; C to 1 Al"}}, "at_the_top": {"bonds_to_the_slab_Å": {"Al1–Ti(s)": [2.61], "Al1–Al(s)": [2.66, 2.83, 2.91, 3.06], "C9–Al(s)": [2.09]}, "own_bonds_Å": {"Al1–C2": 2.0, "C2–C5": 1.53, "C9–C12": 1.53}, "bader_charge_e": -0.77, "bader_charges_e": {"Al1": 0.72, "C2": -0.65, "C5": 0.02, "C9": -0.72, "C12": 0.02}, "work_function_eV": {"clean": 4.29, "with_it": 4.1}, "d_band_centre_of_the_bonded_atoms_when_clean_eV": 1.13, "largest_move_of_a_slab_atom_Å": 0.33, "wavenumbers_cm-1": "25 43 61 74 100 127 153 175 198 225 236 245 293 393 533 571 595 868 899 923 931 979 986 1142 1158 1193 1214 1356 1359 1389 1396 1431 1435 1440 1450 2886 2892 2894 2907 2921 2942 2947 2966 2974 2976", "structure_Å": "Al1 0.00 0.00 1.30; C2 0.67 -0.35 3.14; H3 1.16 0.58 3.50; H4 -0.19 -0.51 3.81; C5 1.64 -1.53 3.26; H6 1.19 -2.47 2.90; H7 2.56 -1.36 2.67; H8 1.97 -1.70 4.30; C9 -2.09 1.19 2.34; H10 -1.18 1.48 2.88; H11 -2.71 2.11 2.40; C12 -2.83 0.05 3.04; H13 -3.82 -0.12 2.59; H14 -2.29 -0.91 2.96; H15 -2.97 0.24 4.12; Ti(s) 0.08 -0.25 -1.30; Al(s) 2.24 1.14 -0.02; Al(s) -2.14 1.17 0.25; Al(s) -1.98 -1.67 -0.03; Al(s) 2.21 -1.64 -0.04"}}, "notes": ["Al(C2H5)2* has no energy, as it relaxed to Al(C2H5)* + C2H5*."], "run_times": ["a search for a fragment's poses with the learned potential PET-MAD (99 atoms): 824 s on 16 vCPUs (AMD EPYC).", "a search for a step's saddles with the learned potential PET-MAD (99 atoms): 1,353 s on 16 vCPUs (AMD EPYC).", "rev-vdW-DF2 search for a saddle and its ends in our DFT code, with the learned potential PET-MAD choosing the steps, 2 runs (99 atoms): 142 to 799 s each on 16 vCPUs (AMD EPYC).", "rev-vdW-DF2 relaxation of a slab in our DFT code (84 atoms): 24 s on 16 vCPUs (AMD EPYC).", "rev-vdW-DF2 single point on a slab in our DFT code, with a search for lower electronic states, 3 runs (84 to 99 atoms): 22 to 315 s each on 16 vCPUs (AMD EPYC).", "r²SCAN+rVV10 single point on a slab in our DFT code, with a search for lower electronic states, 2 runs (84 to 99 atoms): 122 to 516 s each on 16 vCPUs (AMD EPYC, Intel Xeon).", "optB88-vdW single point on a slab in our DFT code, with a search for lower electronic states, 2 runs (84 to 99 atoms): 37 to 47 s each on 16 vCPUs (AMD EPYC).", "RPBE single point on a slab in our DFT code, with a search for lower electronic states, 2 runs (84 to 99 atoms): 27 to 52 s each on 16 vCPUs (AMD EPYC).", "searches for saddles and their ends with a learned potential, and not DFT (99 atoms): 19 s on one shared H100.", "rev-vdW-DF2 force constants of an adsorbate by finite differences in our DFT code, 3 runs (99 atoms): 437 to 671 s each on 16 vCPUs (AMD EPYC, Intel Xeon)."]}